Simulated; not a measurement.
{"series": "Crystals in F-43m with 1 Ga, 1+1 Li and 1 X in the primitive cell (further candidates)", "what_changes": "the element X, and at times its site or the structure's type", "about": "These values are gathered from the members' own records, and the series may have further members that aren't given here. A pair of members is compared in the methods that have both. The methods disagree on it if two put it in opposite orders, each by more than any stated margin, and it's otherwise too close to tell if one is within that margin. Signs are counted likewise. A percentage is null where the mean size is within the margin. Agreement between methods doesn't show that they're right.", "quantities": [{"quantity": "the mean ρλ at 295 K, in 1e-16 Ω m²", "methods_and_checks": ["Plane-wave PAW DFT in our DFT code, on perfect crystals, each at its functional's own 0 K lattice."], "members": [{"member": "Li2RhGa (space group F-43m)", "note": "In HSE06 the program warned of a possible lower state, with a gap or unpaired spins, though true metals can get that warning too. A search of the primitive cell found none.", "r²SCAN": 9.55, "PBEsol": 9.46, "RPBE": 9.99, "r²SCAN with spin–orbit coupling": 9.6, "LAK": 9.43, "TASK": 9.67, "HSE06": 9.47}, {"member": "Li2PdGa (space group F-43m)", "r²SCAN": 8.27, "PBEsol": 8.16, "RPBE": 8.66, "r²SCAN with spin–orbit coupling": 8.31, "LAK": 8.17, "TASK": 8.31, "HSE06": 8.19}, {"member": "Li2PtGa (space group F-43m)", "r²SCAN": 8.62, "PBEsol": 8.53, "RPBE": 9.02, "r²SCAN with spin–orbit coupling": 8.95, "LAK": 8.59, "TASK": 8.71, "HSE06": 8.5}, {"member": "Li2AuGa (space group F-43m)", "note": "In HSE06 the program warned of a possible lower state, with a gap or unpaired spins, though true metals can get that warning too. A search of the primitive cell found none.", "r²SCAN": 8.97, "PBEsol": 8.86, "RPBE": 9.48, "r²SCAN with spin–orbit coupling": 9.14, "LAK": 8.93, "TASK": 9.03, "HSE06": 8.9, "r²SCAN in VASP": 8.98}], "agreement": {"margin": 0.05, "all methods": {"on_each_member's_sign": {"agree": 4, "disagree": 0}, "on_each_pair's_order": {"agree": 6, "disagree": 0}}, "PBEsol against r²SCAN": {"on_each_member's_sign": {"agree": 4, "disagree": 0}, "on_each_pair's_order": {"agree": 6, "disagree": 0}, "mean_difference": -0.1, "mean_absolute_difference_as_percent_of_the_mean_size": 1.1, "mean_absolute_difference_in_changes_between_members_as_percent_of_their_mean_size": 1.9}, "RPBE against r²SCAN": {"on_each_member's_sign": {"agree": 4, "disagree": 0}, "on_each_pair's_order": {"agree": 6, "disagree": 0}, "mean_difference": 0.435, "mean_absolute_difference_as_percent_of_the_mean_size": 4.9, "mean_absolute_difference_in_changes_between_members_as_percent_of_their_mean_size": 9.5}, "r²SCAN with spin–orbit coupling against r²SCAN": {"on_each_member's_sign": {"agree": 4, "disagree": 0}, "on_each_pair's_order": {"agree": 6, "disagree": 0}, "mean_difference": 0.147, "mean_absolute_difference_as_percent_of_the_mean_size": 1.7, "mean_absolute_difference_in_changes_between_members_as_percent_of_their_mean_size": 23.6}, "LAK against r²SCAN": {"on_each_member's_sign": {"agree": 4, "disagree": 0}, "on_each_pair's_order": {"agree": 6, "disagree": 0}, "mean_difference": -0.0725, "mean_absolute_difference_as_percent_of_the_mean_size": 0.8, "mean_absolute_difference_in_changes_between_members_as_percent_of_their_mean_size": 7.9}, "TASK against r²SCAN": {"on_each_member's_sign": {"agree": 4, "disagree": 0}, "on_each_pair's_order": {"agree": 6, "disagree": 0}, "mean_difference": 0.0775, "mean_absolute_difference_as_percent_of_the_mean_size": 0.9, "mean_absolute_difference_in_changes_between_members_as_percent_of_their_mean_size": 6.4}, "HSE06 against r²SCAN": {"on_each_member's_sign": {"agree": 4, "disagree": 0}, "on_each_pair's_order": {"agree": 6, "disagree": 0}, "mean_difference": -0.0875, "mean_absolute_difference_as_percent_of_the_mean_size": 1.0, "mean_absolute_difference_in_changes_between_members_as_percent_of_their_mean_size": 3.6}}}, {"quantity": "the bulk's mean phonon-limited resistivity at 295 K, in µΩ cm", "methods_and_checks": ["Plane-wave PAW DFT in our DFT code, on perfect crystals, each at its functional's own 0 K lattice. The linearised Boltzmann equation was solved with harmonic phonons and their couplings from density-functional perturbation theory. It leaves out thermal expansion, anharmonicity, defects, and scattering by other electrons or by spins. A mean resistivity is that of the mean conductivity. A mean free path is the Fermi surface's ρλ over the resistivity, unless it's weighted by the current. This method missed its lab check. At room temperature the main method differed from the measured phonon-limited resistivities of 10 compounds by a factor of 1.6 on average (7 too low). Studies of one compound can differ by 70%. It differed from 16 less certain values, most of which include defects' resistance, by a factor of 1.9 on average (15 too low)."], "members": [{"member": "Li2RhGa (space group F-43m)", "r²SCAN": 8.14, "PBEsol": 7.74, "RPBE": 8.67, "r²SCAN with spin–orbit coupling": 8.33}, {"member": "Li2PdGa (space group F-43m)", "r²SCAN": 8.66, "PBEsol": 8.27, "RPBE": 9.71, "r²SCAN with spin–orbit coupling": 8.74}, {"member": "Li2PtGa (space group F-43m)", "r²SCAN": 8.53, "PBEsol": 8.26, "RPBE": 9.73, "r²SCAN with spin–orbit coupling": 9.02}, {"member": "Li2AuGa (space group F-43m)", "r²SCAN": 8.52, "PBEsol": 8.19, "RPBE": 10.8, "r²SCAN with spin–orbit coupling": 8.99}], "agreement": {"margin": 0.05, "all methods": {"on_each_member's_sign": {"agree": 4, "disagree": 0}, "on_each_pair's_order": {"agree": 3, "disagree": 3}}, "PBEsol against r²SCAN": {"on_each_member's_sign": {"agree": 4, "disagree": 0}, "on_each_pair's_order": {"agree": 4, "disagree": 0, "too_close_to_tell": 2}, "mean_difference": -0.348, "mean_absolute_difference_as_percent_of_the_mean_size": 4.1, "mean_absolute_difference_in_changes_between_members_as_percent_of_their_mean_size": 28.7}, "RPBE against r²SCAN": {"on_each_member's_sign": {"agree": 4, "disagree": 0}, "on_each_pair's_order": {"agree": 3, "disagree": 1, "too_close_to_tell": 2}, "mean_difference": 1.27, "mean_absolute_difference_as_percent_of_the_mean_size": 14.9, "mean_absolute_difference_in_changes_between_members_as_percent_of_their_mean_size": 343.9}, "r²SCAN with spin–orbit coupling against r²SCAN": {"on_each_member's_sign": {"agree": 4, "disagree": 0}, "on_each_pair's_order": {"agree": 3, "disagree": 2, "too_close_to_tell": 1}, "mean_difference": 0.308, "mean_absolute_difference_as_percent_of_the_mean_size": 3.6, "mean_absolute_difference_in_changes_between_members_as_percent_of_their_mean_size": 96.2}}}, {"quantity": "the mean resistivity of a 10 nm square line with diffuse walls at 295 K, in µΩ cm", "methods_and_checks": ["Plane-wave PAW DFT in our DFT code, on perfect crystals, each at its functional's own 0 K lattice. Each film or square line is a flawless single crystal at 295 K, with the bulk's bands, and with walls that are assumed to scatter every electron diffusely. Grain boundaries, liners, surface states and confinement are left out, so the narrowest widths only show that model's limit. It's solved in the relaxation-time approximation, in which each state takes the transport time of the nearest patch of the Fermi surface in the bulk's full Boltzmann solution for scattering by phonons. A mean is over 192 evenly spread orientations, as for long grains in series. This model passed its lab check on elemental metals' films. With diffuse faces the main method differed from 16 measured rises in resistivity of thin single-crystal films, of 6 elemental metals and nearly all from one laboratory, by 39% on average (12 too low), where our limit for passing is 50%, and gave about half of the one magnet's. It differed from 12 less certain values by a factor of 1.5 on average. An earlier study of this model missed a stricter limit on more films. Lines are unchecked. No compound has a firm check."], "members": [{"member": "Li2RhGa (space group F-43m)", "r²SCAN": 17.1, "PBEsol": 16.7, "RPBE": 18.1, "r²SCAN with spin–orbit coupling": 17.4}, {"member": "Li2PdGa (space group F-43m)", "r²SCAN": 16.5, "PBEsol": 16.0, "RPBE": 17.9, "r²SCAN with spin–orbit coupling": 16.6}, {"member": "Li2PtGa (space group F-43m)", "r²SCAN": 16.8, "PBEsol": 16.4, "RPBE": 18.3, "r²SCAN with spin–orbit coupling": 17.5}, {"member": "Li2AuGa (space group F-43m)", "r²SCAN": 17.0, "PBEsol": 16.5, "RPBE": 19.6, "r²SCAN with spin–orbit coupling": 17.6}], "agreement": {"margin": 0.2, "all methods": {"on_each_member's_sign": {"agree": 4, "disagree": 0}, "on_each_pair's_order": {"agree": 2, "disagree": 0, "too_close_to_tell": 4}}, "PBEsol against r²SCAN": {"on_each_member's_sign": {"agree": 4, "disagree": 0}, "on_each_pair's_order": {"agree": 4, "disagree": 0, "too_close_to_tell": 2}, "mean_difference": -0.45, "mean_absolute_difference_as_percent_of_the_mean_size": 2.7, "mean_absolute_difference_in_changes_between_members_as_percent_of_their_mean_size": 20.0}, "RPBE against r²SCAN": {"on_each_member's_sign": {"agree": 4, "disagree": 0}, "on_each_pair's_order": {"agree": 2, "disagree": 0, "too_close_to_tell": 4}, "mean_difference": 1.62, "mean_absolute_difference_as_percent_of_the_mean_size": 9.6, "mean_absolute_difference_in_changes_between_members_as_percent_of_their_mean_size": 245.0}, "r²SCAN with spin–orbit coupling against r²SCAN": {"on_each_member's_sign": {"agree": 4, "disagree": 0}, "on_each_pair's_order": {"agree": 3, "disagree": 0, "too_close_to_tell": 3}, "mean_difference": 0.425, "mean_absolute_difference_as_percent_of_the_mean_size": 2.5, "mean_absolute_difference_in_changes_between_members_as_percent_of_their_mean_size": 105.0}}}]}